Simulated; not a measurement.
{"material": "amorphous P₂O₅ on Si", "family": "amorphous insulators on silicon, germanium and other cubic channels", "design": {"channel": "Si", "host": "P", "guest": null, "share": 0.3, "nitrogen": 0}, "what": "band alignment of amorphous P₂O₅ and Si(001), as the mean of 10 stacks", "method": "A stack is periodic, with two abrupt interfaces on Si(001), and has no native oxide, interlayer, hydrogen or fixed charge. The insulator has just enough extra anions to take the electrons of the faces' cut bonds. The insulator was melted and quenched between the faces by the learned potential PET-MAD, with every mass set to 25 u, under restraints that keep the channel whole, its back bonds free of anions, the anions apart and the film unpolarised. Then r²SCAN relaxed it for up to about eight steps at one k-point, with the channel's inner planes held, and lined up the two sides by the potentials at their atoms. The insulator's edges are medians over 6 cells of the glass alone, which PET-MAD quenched and r²SCAN relaxed. They are from PBE0 with 1/ε∞ of exact exchange, in one snapshot of PET-MAD's zero-point and 300 K vibrations. The channel's edges are HSE06's at r²SCAN's lattice, with the valence edge raised as spin–orbit coupling raises r²SCAN's. The code is our DFT code, but for the channel's lattice and spin–orbit shift and the glass's ε∞, which are VASP's. The optical permittivity is from r²SCAN in VASP.", "check_against_measurements": {"summary": "This method failed its check, against internal photoemission from one group on 12 channels and photoemission from seven groups on silicon. Between channels, a change in the insulator's conduction edge over the channel's valence edge was 0.68 eV off (root mean square), where 0.5 was allowed and predicting no change gives 0.70. A change of insulator was 0.69 eV off for electrons, against 0.64, and 0.87 for holes, against 0.92. Without silica, both were about twice as far off as predicting no change. Against internal photoemission, the conduction edges of insulators other than silica lay 0.5 eV too low on silicon, on average, and 0.5 eV too high on germanium. Barriers for holes were 0.7 eV too high on average, and Al₂O₃'s and HfO₂'s on silicon 0.9 to 2.3 eV too high. Nine of the alloy channels weren't compared, SiGe among them. The channel's gap, which the barrier for electrons subtracts, is unchecked, as are the density, the permittivity and the bonds.", "properties": {}}, "caveats": ["The potential feels no long-range field, and it sets where the ions near the interface end up, and so the interface's dipole. Melting eight pairs again in r²SCAN moved their mean barriers by up to 0.7 eV, and the standard errors leave that out.", "A stack has a gap if r²SCAN gives it over 0.3 eV at its one k-point. The others are averaged in, and the mean is unsound if they are the majority.", "By our own rule, a cell is partly crystallised if its cations' strongest Bragg peak is over half a perfect crystal's. Glassy ones have 0.15 to 0.4 of it, and some lie between.", "The hybrid's gaps of these glasses can miss those of real films by about 2 eV either way. Silica's is 9.9 eV against a measured 8.9 (Afanas'ev and Stesmans, 2000)."], "percent_of_stacks_with_a_gap": 0.0, "channel_gap_ev": 1.117, "values": {"electron_barrier_ev": null, "hole_barrier_ev": null, "insulator_gap_ev": 8.908, "density_g_cm3": 1.923, "optical_permittivity": 1.993}, "standard_errors_of_sampling": {"electron_barrier_ev": 0.206, "hole_barrier_ev": 0.231, "insulator_gap_ev": 0.166, "density_g_cm3": 0.064, "optical_permittivity": 0.037}, "standard_deviation_between_stacks_ev": 0.616, "with_the_glass_edges_from": {"r2scan": {"electron_barrier_ev": null, "hole_barrier_ev": null}, "hse06": {"electron_barrier_ev": null, "hole_barrier_ev": null}, "dielectric_dependent_pbe0_at_rest": {"electron_barrier_ev": null, "hole_barrier_ev": null}}, "partly_crystallised_but_counted_with_the_rest": {"stacks": "0 of 10", "cells_of_the_glass": "0 of 6"}, "definitions": "The barrier for holes is the channel's valence edge less the insulator's, and that for electrons is the insulator's conduction edge less the channel's. By our own rule, the glass's valence edge passes over one filled level for every 20 anions, which in oxides usually puts it 0.2 to 0.7 eV under the highest, and with nitrogen can put it further. Its conduction edge passes over up to as many empty levels that are spread over fewer than ten atoms.", "notes_on_the_results": {"why_null": "Most of this design's stacks have no gap, so charge can cross their interfaces and pin the line-up. The mean barriers are left null, as are those of each stack with no gap."}, "run_times": ["r²SCAN and HSE06 on the channel's crystal in our DFT code (8 atoms): 26 s on 16 vCPUs (Intel Xeon).", "melt, quench and vibrations of the glass with PET-MAD, 6 runs (112 atoms): 2,227 to 4,585 s each on 4 vCPUs (AMD EPYC).", "r²SCAN relaxation of the glass in our DFT code, 6 runs (112 atoms): 419 to 1,302 s each on 16 vCPUs (AMD EPYC, Intel Xeon).", "levels of the glass in our DFT code, once with HSE06 and twice with dielectric-dependent PBE0, 6 runs (112 atoms): 231 to 445 s each on 16 vCPUs (AMD EPYC, Intel Xeon).", "melt and quench of the insulator on the channel with PET-MAD, 10 runs (223 atoms): 737 to 2,651 s each on 16 vCPUs (AMD EPYC, Intel Xeon).", "r²SCAN relaxation of the stack in our DFT code, 10 runs (223 atoms): 183 to 403 s each on 16 vCPUs (AMD EPYC, Intel Xeon)."]}